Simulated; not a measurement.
{"formula": "CoRh4Pt", "space_group": "P4/mmm", "property": "Bader charges", "method": {"name": "r²SCAN, with Bader's analysis of the density", "program": "our DFT code", "known_error": "In our tests on over 100 crystals, our DFT code's and VASP's mean charges of an element differed by 0.01 e in the median, and by about 0.3 e at most, in perchlorates, where our DFT code's match a calculation with all the electrons."}, "notes": ["Sites are numbered by element in the order of the structure's list, and are given only where an element's atoms differ by 0.05 e or more.", "A Bader charge is not an oxidation state: in a salt it's usually smaller, and in an alloy it also counts how the atoms share the space.", "Our own script averages the atoms' charges, and gives any maximum of the density on a bond between two like atoms of a non-metal or metalloid to those atoms.", "Electrons between the atoms, as in an electride, count as an atom's unless the density has a maximum there.", "The values leave out spin–orbit coupling.", "The remaining notes are on the crystal's structure and ground state.", "r²SCAN puts the magnetic metals Cr, Fe and Co too low in energy beside many of their compounds, so one that has been made can seem unstable, most of all where that element is among its competing phases.", "r²SCAN can give a metal moments that are too large, or that the real one lacks, and can choose the wrong order."], "caution": "The crystal's structure or ground state is in some doubt; see the notes after the results.", "structure": {"cell": {"a": 2.698, "c": 11.236}, "sites": [["Co", "1a", 0, 0, 0], ["Rh", "2g", 0, 0, 0.3242], ["Rh", "2h", 0.5, 0.5, 0.1555], ["Pt", "1d", 0.5, 0.5, 0.5]], "relaxed_in": "r²SCAN", "starting_structure": "a calculated one from the Alexandria database"}, "values": {"mean_charges_e": {"Co": 0.38, "Rh": -0.05, "Pt": -0.2}, "charges_of_unlike_sites_e": {"Rh1": 0.09, "Rh2": -0.18}, "mean_basin_volumes_Å3": {"Co": 10.4, "Rh": 14.0, "Pt": 15.4}}, "ground_state": {"method": "r²SCAN", "program": "our DFT code", "energy_above_hull_meV_per_atom": 61, "magnetic_order": "ferromagnetic", "kind_of_order_is_decided_in_this_method": false}, "notes_on_the_results": {"notes": ["The remaining notes are on the crystal's structure and ground state.", "The magnetic order is undecided, since the lowest states are too close to rank with confidence."]}, "run_times": {"this_property": ["Our DFT code, r²SCAN single point with Bader charges (6 atoms, 1,296 k-points, spin-polarised): 86 s on 4 vCPUs (AMD EPYC)."]}}